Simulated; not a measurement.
{"material": "amorphous SiO₂/largely crystalline HfO₂ with an oxide layer of 75% Ti and 25% W", "family": "dipole layers between amorphous silica and largely crystalline hafnia", "design": {"dopant": "W", "codopant": "Ti", "share": 75}, "added_cations_1e14_per_cm2": {"Ti": 5.44, "W": 1.81}, "method": "Learned potentials made this structure. NEP89 quenched the two films, and PET-MAD relaxed them, and then, with every mass set to 25 u, melted the middle of the stack at 5000 K, held it at 3200 K for 4.5 ps, cooled it to 1400 K in 9 ps and then to 100 K, and relaxed it. r²SCAN at 500 eV (PAW, Γ point, dipole correction) then relaxed it for up to 12 steps, towards 0.12 eV/Å. Atoms tagged 0 stayed where the potentials put them, and those tagged 2 moved as one body. The undoped stacks' and crystalline oxides' values were calculated beforehand in the DFT code, with the same PAW files. A threshold shift is the vacuum step of a blank, which is the same stack with a layer of HfO₂, less this stack's.", "check_against_measurements": "This method missed its check: for six elements, differences between mean shifts were 0.32 V off, where 0.25 was allowed and predicting no change gives 0.44. That supports a large change's direction, and not its size. The other quantities are unchecked. Measured with Ti alone, in other stacks: about +0.25 V for 1 nm of its oxide (Maeng et al., Applied Physics Letters 96, 082905, 2010). No measured shift was compared for W.", "limits": "There is no silicon channel, gate metal or fixed charge, and the layer was put at the interface by hand. The potentials have no explicit long-range electrostatics. PET-MAD's energies favour large dipoles more than r²SCAN's do, so it probably exaggerates differences between layers. The slab's free faces can set its gap. The melt's height is fixed by an assumed volume for each oxide, which the added thickness mostly repeats.", "note": "This is one small glass. Its step scatters from glass to glass by 0.6 to 1.2 V, depending on the layer, so only the mean of many is a prediction. A state's shares are as the DFT code divides it among the atoms, and another division would give other shares.", "zero_of_the_shifts": "The blank only adds HfO₂ to HfO₂, which should shift nothing, yet its vacuum step lies 0.26 ± 0.05 V from that of the stack with no layer, for an unknown cause. So the zero of these shifts is unsure by about that much, and those from the blank were mostly more negative than the measured ones. This layer's mean shift is negative from the blank and positive from the stack with no layer, so the calculation doesn't show which way it moves a threshold.", "threshold_shift_of_all_cells_V": {"mean": -0.244, "standard_error": 0.078, "cells": 125, "mean_from_the_stack_with_no_layer": 0.011}, "r2SCAN": {"vacuum_step_hafnia_less_silica_eV": -1.871, "slab_gap_eV": 3.319, "highest_filled_state_shares": {"Si": 0.0, "O": 0.94, "Hf": 0.04, "W": 0.01, "Ti": 0.01}, "lowest_empty_state_shares": {"Si": 0.01, "O": 0.23, "Hf": 0.01, "W": 0.15, "Ti": 0.61}, "threshold_shift_V": 0.63, "largest_force_left_eV_per_angstrom": 0.1, "dopants": {"Ti": {"effective_coordination_number": 4.24, "oxygen_bond_angstrom": 1.856, "share_of_its_oxygens_on_Si": 0.58, "share_of_its_oxygens_on_Hf": 0.25}, "W": {"effective_coordination_number": 4.48, "oxygen_bond_angstrom": 1.846, "share_of_its_oxygens_on_Si": 0.27, "share_of_its_oxygens_on_Hf": 0.45}}, "Si_O_Si_bridges": 38, "oxygens_on_one_Si": 20, "O_O_bonds": 0}, "structure_from_the_learned_potentials": {"cell_angstrom": [10.5, 10.5, 29.0], "elements": "Si Si O O O O Si Si O Si Si Si O O Si O O O O O Si Si Si O Si Si O O Si Si O Si O O O O O Si Si O O O O O O O O O O O Si O Si O O O Si O O O Si O O O O O O O O Si Si O O O O O Hf Hf Hf O O O Hf O O O O O Hf O Hf O Hf O O O O Hf O O Hf O Hf Hf Hf O O Hf Hf O Hf O O O O O Hf O O O O O Hf Hf Hf O Hf O Hf O O O O O O Hf O O O O O Hf O Hf O O W O Ti Ti O Ti O O O O Ti O O Ti Ti W O O O O O O O O", "tags": "11101110100010000010101010011111000100001110011001001010010111100110010111211111121212222121212112221222111211222212111221212112221111222222112111111111111111111111111111", "positions_angstrom": [[3.912, 1.037, 12.559], [8.331, 0.861, 8.987], [2.0, 5.726, 9.398], [2.651, 1.291, 7.015], [5.062, 2.123, 12.946], [5.715, 8.011, 12.355], [4.062, 0.095, 15.43], [8.625, 1.405, 5.905], [5.407, 6.235, 10.313], [2.862, 2.906, 6.945], [1.826, 6.92, 8.298], [10.411, 3.842, 5.855], [10.161, 7.156, 15.492], [6.499, 3.457, 7.178], [7.624, 4.631, 7.222], [4.256, 3.054, 6.024], [7.015, 5.874, 6.399], [8.949, 10.359, 5.483], [3.738, 0.006, 13.816], [7.37, 8.236, 5.357], [9.585, 7.788, 12.303], [3.783, 0.12, 7.052], [2.608, 4.263, 9.76], [3.461, 9.398, 6.021], [5.604, 7.768, 10.738], [7.291, 8.768, 8.563], [8.755, 1.414, 7.548], [8.89, 2.201, 13.959], [1.283, 2.582, 11.776], [7.709, 3.818, 10.026], [8.167, 7.331, 12.948], [0.037, 6.023, 14.419], [2.096, 7.242, 5.152], [6.136, 8.044, 7.673], [7.091, 1.838, 5.419], [0.783, 3.902, 12.606], [9.135, 4.276, 6.768], [0.604, 6.722, 5.639], [6.324, 7.329, 6.209], [3.176, 3.6, 8.404], [2.505, 1.83, 12.438], [9.873, 7.739, 10.711], [8.023, 2.236, 9.78], [7.843, 4.937, 8.786], [9.776, 2.42, 5.273], [7.034, 8.187, 10.059], [1.264, 8.307, 8.908], [1.421, 3.504, 6.438], [3.222, 7.095, 7.475], [8.697, 4.21, 11.272], [3.409, 7.758, 5.996], [8.639, 8.682, 7.604], [5.231, 4.912, 11.209], [4.869, 7.239, 5.488], [4.282, 0.409, 11.112], [10.0, 7.893, 5.374], [8.78, 8.806, 5.955], [1.942, 10.022, 10.61], [7.026, 10.352, 8.811], [6.195, 3.79, 10.58], [2.488, 4.416, 15.654], [5.753, 5.334, 12.709], [1.535, 3.137, 10.281], [5.224, 0.85, 6.828], [3.758, 9.966, 8.513], [10.371, 1.724, 11.998], [3.701, 4.397, 10.968], [0.204, 5.249, 5.018], [0.657, 6.54, 7.256], [3.492, 9.872, 10.117], [5.748, 2.313, 6.306], [9.57, 0.002, 9.624], [8.754, 10.005, 17.052], [5.9, 2.544, 20.336], [7.943, 2.556, 23.976], [6.196, 0.899, 18.309], [7.63, 9.871, 18.61], [10.253, 4.452, 19.901], [5.093, 7.873, 19.677], [6.606, 3.915, 14.922], [8.614, 7.617, 18.035], [2.693, 6.061, 23.97], [10.207, 7.791, 19.744], [10.384, 2.559, 23.919], [0.871, 0.737, 18.209], [7.945, 6.055, 23.971], [2.686, 9.56, 23.973], [10.338, 7.812, 21.962], [9.089, 7.808, 23.549], [1.077, 6.101, 20.314], [6.502, 9.556, 22.448], [9.071, 6.129, 19.958], [9.09, 0.805, 23.551], [3.777, 9.394, 19.743], [7.615, 4.303, 22.159], [5.151, 9.426, 15.779], [8.434, 5.114, 16.693], [3.836, 0.808, 23.549], [5.088, 0.806, 21.964], [7.618, 0.804, 22.163], [1.941, 2.591, 18.25], [5.089, 7.806, 21.962], [3.836, 7.809, 23.546], [3.839, 4.308, 23.55], [10.274, 0.653, 19.885], [6.271, 9.588, 20.366], [1.077, 9.557, 20.277], [1.253, 6.061, 22.443], [8.698, 8.315, 16.064], [9.066, 9.425, 19.987], [6.503, 6.055, 22.448], [7.616, 7.808, 22.161], [5.088, 4.307, 21.966], [10.34, 0.808, 21.963], [0.744, 2.552, 20.195], [10.385, 6.06, 23.916], [4.984, 4.419, 19.837], [2.857, 10.287, 16.461], [6.114, 8.627, 18.064], [2.366, 7.812, 22.155], [2.368, 0.811, 22.157], [0.622, 0.492, 14.589], [6.502, 2.554, 22.449], [7.666, 5.71, 18.453], [1.25, 9.561, 22.444], [5.899, 6.325, 17.428], [4.942, 0.711, 19.858], [10.38, 9.561, 23.918], [1.253, 2.56, 22.446], [2.691, 2.56, 23.975], [0.885, 4.503, 18.277], [10.036, 9.452, 12.393], [8.47, 1.27, 19.324], [1.187, 7.855, 18.306], [5.127, 9.556, 23.916], [9.09, 4.305, 23.546], [5.133, 2.556, 23.923], [5.135, 6.06, 23.922], [7.938, 9.557, 23.982], [2.367, 4.31, 22.159], [6.338, 6.099, 20.199], [2.307, 6.08, 18.471], [10.339, 4.306, 21.96], [2.339, 9.709, 18.3], [3.262, 3.84, 19.128], [0.201, 6.826, 13.014], [5.147, 7.639, 16.418], [3.841, 6.259, 19.75], [9.528, 3.546, 12.729], [0.31, 9.241, 10.141], [4.745, 6.89, 14.844], [8.251, 3.765, 15.57], [3.05, 5.418, 16.78], [3.288, 1.161, 18.858], [4.2, 8.445, 10.369], [1.32, 5.216, 14.89], [6.372, 6.898, 13.561], [8.658, 9.891, 14.503], [2.026, 3.015, 16.338], [5.077, 2.991, 14.539], [7.318, 2.5, 18.42], [9.752, 0.462, 13.615], [4.73, 1.584, 15.636], [9.37, 4.81, 14.189], [6.988, 7.594, 15.379], [3.685, 7.861, 17.593], [8.055, 2.424, 16.786], [8.527, 3.857, 19.137], [6.206, 4.051, 18.299], [3.655, 4.06, 14.584]]}, "structure_after_r2SCAN": {"cell_angstrom": [10.5, 10.5, 29.0], "elements": "Si Si O O O O Si Si O Si Si Si O O Si O O O O O Si Si Si O Si Si O O Si Si O Si O O O O O Si Si O O O O O O O O O O O Si O Si O O O Si O O O Si O O O O O O O O Si Si O O O O O Hf Hf Hf O O O Hf O O O O O Hf O Hf O Hf O O O O Hf O O Hf O Hf Hf Hf O O Hf Hf O Hf O O O O O Hf O O O O O Hf Hf Hf O Hf O Hf O O O O O O Hf O O O O O Hf O Hf O O W O Ti Ti O Ti O O O O Ti O O Ti Ti W O O O O O O O O", "tags": "11101110100010000010101010011111000100001110011001001010010111100110010111211111121212222121212112221222111211222212111221212112221111222222112111111111111111111111111111", "positions_angstrom": [[3.996, 1.157, 12.481], [8.321, 0.868, 8.982], [1.998, 5.737, 9.403], [2.651, 1.291, 7.015], [5.141, 2.268, 12.82], [5.768, 8.032, 12.358], [4.233, 0.281, 15.344], [8.625, 1.405, 5.905], [5.358, 6.275, 10.308], [2.862, 2.906, 6.945], [1.826, 6.92, 8.298], [10.411, 3.842, 5.855], [10.288, 7.291, 15.335], [6.499, 3.457, 7.178], [7.624, 4.631, 7.222], [4.256, 3.054, 6.024], [7.015, 5.874, 6.399], [8.949, 10.359, 5.483], [3.89, 0.133, 13.747], [7.37, 8.236, 5.357], [9.616, 7.81, 12.188], [3.783, 0.12, 7.052], [2.61, 4.276, 9.748], [3.461, 9.398, 6.021], [5.597, 7.797, 10.741], [7.291, 8.768, 8.563], [8.755, 1.414, 7.548], [8.957, 2.228, 13.89], [1.32, 2.586, 11.726], [7.707, 3.823, 10.018], [8.229, 7.326, 12.874], [0.168, 6.13, 14.291], [2.096, 7.242, 5.152], [6.136, 8.044, 7.673], [7.091, 1.838, 5.419], [0.833, 3.906, 12.557], [9.135, 4.276, 6.768], [0.604, 6.722, 5.639], [6.324, 7.329, 6.209], [3.176, 3.6, 8.404], [2.558, 1.892, 12.415], [9.854, 7.763, 10.592], [7.993, 2.238, 9.774], [7.843, 4.937, 8.786], [9.776, 2.42, 5.273], [7.027, 8.195, 10.058], [1.298, 8.332, 8.88], [1.421, 3.504, 6.438], [3.222, 7.095, 7.475], [8.707, 4.21, 11.258], [3.409, 7.758, 5.996], [8.639, 8.682, 7.604], [5.222, 4.94, 11.19], [4.869, 7.239, 5.488], [4.309, 0.502, 11.036], [10.0, 7.893, 5.374], [8.78, 8.806, 5.955], [1.952, 10.055, 10.618], [7.026, 10.352, 8.811], [6.192, 3.831, 10.555], [2.645, 4.612, 15.55], [5.771, 5.364, 12.684], [1.536, 3.144, 10.234], [5.224, 0.85, 6.828], [3.758, 9.966, 8.513], [10.422, 1.721, 11.935], [3.699, 4.404, 10.958], [0.204, 5.249, 5.018], [0.657, 6.54, 7.256], [3.494, 9.915, 10.115], [5.748, 2.313, 6.306], [9.573, 0.033, 9.607], [8.896, 10.167, 16.92], [6.084, 2.793, 20.256], [8.116, 2.814, 23.896], [6.356, 1.145, 18.225], [7.808, 10.142, 18.5], [10.424, 4.687, 19.826], [5.293, 8.111, 19.572], [6.778, 4.099, 14.82], [8.835, 7.782, 17.952], [2.866, 6.318, 23.889], [10.374, 8.019, 19.652], [10.558, 2.817, 23.839], [1.041, 0.978, 18.13], [8.118, 6.312, 23.891], [2.86, 9.818, 23.893], [10.512, 8.069, 21.882], [9.263, 8.066, 23.468], [1.256, 6.334, 20.228], [6.676, 9.814, 22.368], [9.245, 6.362, 19.92], [9.264, 1.063, 23.471], [3.981, 9.636, 19.636], [7.789, 4.56, 22.079], [5.31, 9.6, 15.685], [8.546, 5.357, 16.616], [4.01, 1.065, 23.469], [5.262, 1.064, 21.884], [7.791, 1.061, 22.082], [2.106, 2.828, 18.179], [5.263, 8.063, 21.882], [4.01, 8.067, 23.466], [4.012, 4.566, 23.47], [10.452, 0.894, 19.806], [6.459, 9.835, 20.278], [1.264, 9.812, 20.202], [1.426, 6.319, 22.362], [8.835, 8.442, 15.972], [9.257, 9.665, 19.862], [6.676, 6.313, 22.367], [7.79, 8.065, 22.08], [5.262, 4.564, 21.886], [10.514, 1.065, 21.883], [0.919, 2.8, 20.118], [10.559, 6.318, 23.836], [5.148, 4.676, 19.757], [3.042, 10.52, 16.4], [6.32, 8.864, 17.96], [2.54, 8.069, 22.074], [2.541, 1.068, 22.077], [0.668, 0.469, 14.49], [6.675, 2.811, 22.369], [7.839, 5.95, 18.411], [1.424, 9.818, 22.363], [6.01, 6.558, 17.471], [5.118, 0.952, 19.782], [10.554, 9.818, 23.838], [1.427, 2.817, 22.365], [2.865, 2.818, 23.894], [1.029, 4.737, 18.188], [10.066, 9.462, 12.285], [8.65, 1.505, 19.241], [1.365, 8.09, 18.233], [5.301, 9.814, 23.836], [9.263, 4.562, 23.466], [5.307, 2.814, 23.842], [5.309, 6.318, 23.842], [8.111, 9.814, 23.901], [2.541, 4.567, 22.079], [6.518, 6.336, 20.14], [2.479, 6.294, 18.393], [10.513, 4.563, 21.88], [2.513, 9.944, 18.233], [3.415, 4.126, 19.034], [0.274, 6.866, 12.853], [5.307, 7.832, 16.356], [4.026, 6.512, 19.657], [9.578, 3.575, 12.704], [0.325, 9.277, 10.098], [4.865, 6.999, 14.835], [8.387, 3.974, 15.542], [3.15, 5.663, 16.664], [3.459, 1.42, 18.804], [4.197, 8.5, 10.427], [1.484, 5.36, 14.729], [6.452, 6.919, 13.53], [8.663, 9.94, 14.374], [2.196, 3.224, 16.265], [5.241, 3.163, 14.399], [7.475, 2.745, 18.371], [9.799, 0.492, 13.514], [4.915, 1.766, 15.511], [9.519, 4.886, 14.14], [7.12, 7.697, 15.329], [3.854, 8.099, 17.512], [8.252, 2.634, 16.752], [8.687, 4.108, 19.072], [6.361, 4.278, 18.224], [3.828, 4.235, 14.513]]}, "run_times": ["melt and quench of 2 cells with the learned potential PET-MAD, 64 runs (170 atoms): 3,708 to 6,446 s each on 4 vCPUs (AMD EPYC).", "r²SCAN relaxation, 128 runs (170 atoms): 111 to 1,023 s each on 16 vCPUs (AMD EPYC, Intel Xeon).", "HSE06 single point, 4 runs (170 atoms): 633 to 946 s each on 16 vCPUs (AMD EPYC, Intel Xeon)."]}